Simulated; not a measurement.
{"formula": "Ba4SrSn5O15", "space_group": "R-3m", "property": "refractive index and optical absorption", "method": {"name": "r²SCAN by independent particles, moved to HSE06's gap, without excitons, local fields, phonons or spin–orbit coupling", "program": "dft", "known_error": "In our tests on 54 crystals with direct gaps over 1.2 eV, it missed the refractive index measured below the gap by 3% on average, while Abbe numbers were about a quarter too high, and absorption near the edge was often only half the measured."}, "notes": ["The onsets share the error of HSE06's gap. In our tests on 31 oxides and halides of Zn, Cd, Ga, In, Ge, Sn or Sb, HSE06's gap was nearly always narrower than the measured one, by 0.55 eV on average.", "The remaining notes are on the crystal's structure and ground state.", "The gap of an oxide of Zn, Cd, In or tetravalent Sn in r²SCAN is often half the real one."], "caution": "Some of these results are doubtful; see the notes after them.", "values": {"refractive_index_at_long_wavelengths": 1.98, "electronic_permittivity": 3.91, "refractive_index_at_589_nm": 2.03, "birefringence_at_long_wavelengths": 0.0, "birefringence_at_589_nm": 0.0, "abbe_number": null, "onset_of_direct_absorption_at_1_per_μm_eV": 3.18, "onset_above_band_gap_eV": 0.56, "onset_of_direct_absorption_at_10_per_μm_eV": 5.46, "direct_absorption_at_589_nm_per_μm": 0, "efficiency_of_an_ideal_solar_cell_0.5_μm_thick_by_direct_absorption_percent": 2.4}, "structure": {"cell": {"a": 5.824, "c": 35.637}, "sites": [["Ba", "6c", 0, 0, 0.2], ["Ba", "6c", 0, 0, 0.3994], ["Sr", "3a", 0, 0, 0], ["Sn", "3b", 0, 0, 0.5], ["Sn", "6c", 0, 0, 0.0995], ["Sn", "6c", 0, 0, 0.3003], ["O", "9e", 0.5, 0, 0], ["O", "18h", 0.1648, 0.8352, 0.9344], ["O", "18h", 0.1665, 0.8335, 0.1332]], "relaxed_in": "r²SCAN", "starting_structure": "a calculated one from the Materials Project"}, "ground_state": {"method": "r²SCAN", "program": "dft", "energy_above_hull_meV_per_atom": 8, "magnetic_order": "none"}, "notes_on_the_results": {"notes": ["Every transition is moved up by 0.95 eV, which makes the least direct gap 2.70 eV, as in HSE06. The band gap in HSE06 is 2.62 eV, and without phonons nothing is absorbed between the two. The calculated cell is nearly 5 copies of a smaller one, whose bands it folds together, so the least direct gap here may be an indirect gap of that smaller cell.", "The transition across r²SCAN's least direct gap, at Γ in this cell's folded zone, is forbidden or nearly so: its Kane energy 2|p|²/m is under 0.01 eV. The first transition at that point whose mean Kane energy is 1 eV or more lies 0.45 eV higher.", "Direct absorption that is under 1 per μm, but can still matter in a thick piece, begins at the least direct gap of 2.70 eV.", "The polarisations' onsets lie close together: their spread, from where one reaches 1 per μm to where all do, is 0.02 eV.", "Up to 10 eV, the mean ε₂, smoothed by 0.1 eV, has a peak of 5.6 at 9.0 eV.", "The index rises by 0.0413 from 656 to 486 nm, for an Abbe number of 24.8, which doesn't count, since the crystal absorbs at or near those wavelengths.", "Sunlight (AM1.5G) offers 4.8 mA/cm² above the band gap of 2.62 eV, of which a film 500 nm thick on a mirror, with no reflection at its front, absorbs 1.1 by direct transitions. With only the radiative loss of a perfect absorber with that gap, a film's efficiency would be 2.4%."]}, "run_times": {"this_property": ["HSE06 single point (25 atoms, 32 k-points): 20 s on 16 vCPUs (AMD EPYC).", "r²SCAN single point with independent-particle optics (25 atoms, 50 k-points, 205 bands, k·p interpolation between the k-points): 1.8 min on 4 vCPUs (AMD EPYC).", "r²SCAN single point with independent-particle optics (25 atoms, 50 k-points, 1 k-point for the optics, 61 empty bands): 27 s on 4 vCPUs (AMD EPYC).", "Together these used 14 vCPU-minutes."]}}